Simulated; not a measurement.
{"formula": "La2RhIrGe4", "space_group": "Amm2", "property": "orbital make-up of the electronic states", "method": {"name": "r²SCAN, with Löwdin's projections of the states", "program": "our DFT code", "known_error": "In our tests on 61 crystals, our DFT code and VASP agreed within 0.05 eV on a centre and 1 point on a share nine times in ten, but another choice of orbitals often changes a share by 10 to 60% of itself, and typically moves a centre by 0.1 eV, or by 0.3 for an early metal's d and 0.7 for a metal's p."}, "notes": ["Our DFT code projects the states on free atoms' orbitals, made orthogonal by Löwdin's method, and our own script averages over energy, so counts and shares are approximate.", "A shell's centre is the mean energy of the middle 80% of its filled states, over all its element's atoms, and its marks are the means around their 10% and 90% points. Its count includes its share of the bonds, so a formally empty shell has one too.", "Energies are from the Fermi level, and states are counted down to −12 eV, or −17 for La 5d, Ge 4s and Ge 4p. A shell may have gaps between its marks, so its centre is a mean and needn't be a level. Weight in a distant band can pull a mark far out, and the centre too.", "Densities of states are of both spins, and are converged to about 5%, except beside narrow peaks and in dips. Those at the Fermi level are averaged over about 0.1 eV, so beside a steep edge they take in its tail.", "The rest of the states lies in shells that aren't named, such as most elements' outer s, or in no orbital, as between the atoms. Most metals' empty p shells aren't projected on, so their neighbours' counts and shares take in part of that weight.", "The d shell of La is wide enough to take in part of the neighbours' states, so its weight in the filled states and at the Fermi level can be too high.", "The f shell of La is empty in the free atom, so its count is mixed in from other states, and its weight in the filled states and at the Fermi level depends much on the projection.", "These states are calculated without spin–orbit coupling, which would split Ir 5d."], "values": {"filled_shells": {"La 5d": {"electrons_per_atom": 2.1, "centre_eV": -2.53, "lower_mark_eV": -8.2, "upper_mark_eV": -0.3}, "La 4f": {"electrons_per_atom": 0.2, "centre_eV": -1.76, "lower_mark_eV": -5.4, "upper_mark_eV": -0.2}, "Rh 4d": {"electrons_per_atom": 8.4, "centre_eV": -2.76, "lower_mark_eV": -4.7, "upper_mark_eV": -1.1}, "Ir 5d": {"electrons_per_atom": 8.0, "centre_eV": -2.95, "lower_mark_eV": -5.2, "upper_mark_eV": -1.0}, "Ge 4s": {"electrons_per_atom": 1.4, "centre_eV": -8.9, "lower_mark_eV": -10.5, "upper_mark_eV": -4.2}, "Ge 4p": {"electrons_per_atom": 2.7, "centre_eV": -3.14, "lower_mark_eV": -6.6, "upper_mark_eV": -0.7}}, "states_at_the_fermi_level_per_eV_per_atom": 0.45, "mean_states_per_eV_per_atom_in_ranges_from_the_fermi_level": {"−1.5 to 0 eV": 0.64, "−0.3 to 0 eV": 0.5, "0 to 0.3 eV": 0.46, "0 to 1.5 eV": 0.38}, "shares_at_the_fermi_level_percent": {"Ge 4p": 33, "La 5d": 30, "Ir 5d": 12, "Rh 4d": 11, "La 4f": 4, "Ge 4s": 4, "the rest": 5}, "states_at_the_fermi_level_per_eV_per_atom_of_its_element": {"La 5d": 0.53, "La 4f": 0.08, "Rh 4d": 0.41, "Ir 5d": 0.43, "Ge 4s": 0.038, "Ge 4p": 0.29}}, "structure": {"cell": {"a": 4.375, "b": 4.405, "c": 17.252}, "sites": [["La", "2a", 0, 0, 0], ["La", "2b", 0.5, 0, 0.2175], ["Rh", "2a", 0, 0, 0.7895], ["Ir", "2b", 0.5, 0, 0.4284], ["Ge", "2a", 0, 0, 0.3584], ["Ge", "2a", 0, 0, 0.6497], ["Ge", "2b", 0.5, 0, 0.5679], ["Ge", "2b", 0.5, 0, 0.858]], "relaxed_in": "r²SCAN", "starting_structure": "a calculated one from the Open Quantum Materials Database"}, "ground_state": {"method": "r²SCAN", "program": "our DFT code", "energy_above_hull_meV_per_atom": 1, "magnetic_order": "none"}, "notes_on_the_results": {"notes": ["Within 1.5 eV of the Fermi level the density of states, per eV and atom and averaged over about 0.1 eV, is highest (0.81) at −1.35 eV. Within 1.5 eV of the Fermi level it is lowest (0.30) at +1.05 eV."]}, "run_times": {"this_property": ["Our DFT code, r²SCAN single point with density of states (8 atoms, 8×8×8 k-mesh, 15×15×15 k-mesh for the density of states): 65 s on 16 vCPUs (AMD EPYC)."]}}